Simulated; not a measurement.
{"formula": "Mg4GeS6", "space_group": "Cc", "property": "Bader charges", "method": {"name": "r²SCAN, with Bader's analysis of the density", "program": "our DFT code", "known_error": "In our tests on over 100 crystals, our DFT code's and VASP's mean charges of an element differed by 0.01 e in the median, and by about 0.3 e at most, in perchlorates, where our DFT code's match a calculation with all the electrons."}, "notes": ["Sites are numbered by element in the order of the structure's list, and are given only where an element's atoms differ by 0.05 e or more.", "A Bader charge is not an oxidation state: in a salt it's usually smaller, and in an alloy it also counts how the atoms share the space.", "Our own script averages the atoms' charges, and gives any maximum of the density on a bond between two like atoms of a non-metal or metalloid to those atoms.", "The remaining notes are on the crystal's structure and ground state.", "The gap in r²SCAN is typically 20 to 30% too narrow, by our tests."], "structure": {"cell": {"a": 12.186, "b": 6.945, "c": 12.245, "beta": 110.26}, "sites": [["Mg", "4a", 0, 0.089, 0], ["Mg", "4a", 0.136, 0.3137, 0.3494], ["Mg", "4a", 0.3235, 0.385, 0.691], ["Mg", "4a", 0.3465, 0.1123, 0.0003], ["Ge", "4a", 0.0708, 0.2213, 0.7514], ["S", "4a", 0.123, 0.4786, 0.6768], ["S", "4a", 0.1395, 0.0423, 0.2034], ["S", "4a", 0.145, 0.2721, 0.9405], ["S", "4a", 0.3243, 0.2401, 0.5069], ["S", "4a", 0.3799, 0.2705, 0.1913], ["S", "4a", 0.4528, 0.2811, 0.887]], "relaxed_in": "r²SCAN", "starting_structure": "a calculated one from the Alexandria database"}, "values": {"mean_charges_e": {"Mg": 1.69, "Ge": 1.44, "S": -1.37}, "charges_of_unlike_sites_e": {"S1": -1.23, "S2": -1.19, "S3": -1.24, "S4": -1.67, "S5": -1.2, "S6": -1.66}, "mean_basin_volumes_Å3": {"Mg": 6.5, "Ge": 11.8, "S": 34.2}}, "ground_state": {"method": "r²SCAN", "program": "our DFT code", "energy_above_hull_meV_per_atom": 60, "magnetic_order": "none"}, "run_times": {"this_property": ["Our DFT code, r²SCAN single point with Bader charges (22 atoms, 81 k-points): 23 s on 16 vCPUs (AMD EPYC)."]}}